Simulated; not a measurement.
{"formula": "Bi", "space_group": "C2/m", "property": "orbital make-up of the electronic states", "method": {"name": "r²SCAN+rVV10, with Löwdin's projections of the states", "program": "our DFT code", "known_error": "In our tests on 61 crystals, our DFT code and VASP agreed within 0.05 eV on a centre and 1 point on a share nine times in ten, but another choice of orbitals often changes a share by 10 to 60% of itself, and typically moves a centre by 0.1 eV, or by 0.3 for an early metal's d and 0.7 for a metal's p."}, "notes": ["Our DFT code projects the states on free atoms' orbitals, made orthogonal by Löwdin's method, and our own script averages over energy, so counts and shares are approximate.", "A shell's centre is the mean energy of the middle 80% of its filled states, over all its element's atoms, and its marks are the means around their 10% and 90% points. Its count includes its share of the bonds, so a formally empty shell has one too.", "Energies are from the Fermi level, and states are counted down to −17 eV. A shell may have gaps between its marks, so its centre is a mean and needn't be a level. Weight in a distant band can pull a mark far out, and the centre too.", "Densities of states are of both spins, and are converged to about 5%, except beside narrow peaks and in dips. Those at the Fermi level are averaged over about 0.1 eV, so beside a steep edge they take in its tail.", "The rest of the states lies in shells that aren't named, such as most elements' outer s, or in no orbital, as between the atoms.", "These states are calculated without spin–orbit coupling, which would split Bi 6p."], "caution": "The crystal's structure or ground state is in some doubt; see the notes after the results.", "structure": {"cell": {"a": 6.79, "b": 6.233, "c": 3.318, "beta": 109.23}, "sites": [["Bi", "4i", 0.2411, 0, 0.1223]], "relaxed_in": "r²SCAN+rVV10", "starting_structure": "a calculated one from the Materials Project"}, "values": {"filled_shells": {"Bi 6s": {"electrons_per_atom": 1.9, "centre_eV": -10.84, "lower_mark_eV": -12.7, "upper_mark_eV": -6.4}, "Bi 6p": {"electrons_per_atom": 3.1, "centre_eV": -2.66, "lower_mark_eV": -7.2, "upper_mark_eV": -0.7}}, "states_at_the_fermi_level_per_eV_per_atom": 0.51, "mean_states_per_eV_per_atom_in_ranges_from_the_fermi_level": {"−1.5 to 0 eV": 0.56, "−0.3 to 0 eV": 0.54, "0 to 0.3 eV": 0.53, "0 to 1.5 eV": 0.46}, "shares_at_the_fermi_level_percent": {"Bi 6p": 90, "Bi 6s": 8, "the rest": 2}, "states_at_the_fermi_level_per_eV_per_atom_of_its_element": {"Bi 6s": 0.041, "Bi 6p": 0.46}}, "ground_state": {"method": "r²SCAN+rVV10", "program": "our DFT code", "energy_above_hull_meV_per_atom": 66, "magnetic_order": "none"}, "notes_on_the_results": {"notes": ["Within 1.5 eV of the Fermi level the density of states, per eV and atom and averaged over about 0.1 eV, is highest (0.73) at −1.35 eV. Within 1.5 eV of the Fermi level it is lowest (0.37) at +1.00 eV.", "The remaining notes are on the crystal's structure and ground state.", "Started from a learned potential's guess instead, DFT relaxes the crystal into another form, with space group Pm-3m and 33.80 Å³ per atom, which is 13 meV per atom lower.", "Another structure of this formula, a measured one (COD 9009658) in space group R-3m, lies 66 meV per atom below the crystal."]}, "run_times": {"this_property": ["Our DFT code, r²SCAN+rVV10 single point with density of states (2 atoms, 704 k-points, 4,725-point k-mesh for the density of states): 8 s on 16 vCPUs (AMD EPYC)."]}}